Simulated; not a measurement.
{"formula": "ZnNiCoF6", "space_group": "P-31c", "property": "Bader charges", "method": {"name": "r²SCAN+U (U = 2.4 eV on Ni and 2.3 eV on Co), with Bader's analysis of the density", "program": "our DFT code", "known_error": "In our tests on over 100 crystals, our DFT code's and VASP's mean charges of an element differed by 0.01 e in the median, and by about 0.3 e at most, in perchlorates, where our DFT code's match a calculation with all the electrons."}, "notes": ["A Bader charge is not an oxidation state: in a salt it's usually smaller, and in an alloy it also counts how the atoms share the space.", "Our own script averages the atoms' charges, and gives any maximum of the density on a bond between two like atoms of a non-metal or metalloid to those atoms.", "The remaining notes are on the crystal's structure and ground state.", "In our tests on five chlorides and bromides, the gap in r²SCAN with a U was up to 1.5 eV too narrow. We have tested no fluoride, whose gap may be several eV too narrow.", "r²SCAN+U can choose the wrong magnetic order, or give one to a crystal that really has none."], "structure": {"cell": {"a": 5.154, "c": 8.751}, "sites": [["Zn", "2c", "1/3", "2/3", 0.25], ["Ni", "2b", 0, 0, 0], ["Co", "2d", "2/3", "1/3", 0.25], ["F", "12i", -0.0026, 0.3284, 0.6273]], "relaxed_in": "r²SCAN+U (U = 2.4 eV on Ni and 2.3 eV on Co)", "starting_structure": "a calculated one from the Alexandria database"}, "values": {"mean_charges_e": {"Zn": 1.52, "Ni": 1.53, "Co": 1.55, "F": -0.76}, "mean_basin_volumes_Å3": {"Zn": 8.4, "Ni": 9.0, "Co": 9.1, "F": 12.4}}, "ground_state": {"method": "r²SCAN+U", "program": "our DFT code", "energy_above_hull_meV_per_atom": 36, "magnetic_order": "ferrimagnetic"}, "run_times": {"this_property": ["Our DFT code, r²SCAN+U single point with Bader charges (18 atoms, 245 k-points, spin-polarised): 23 s on 16 vCPUs (AMD EPYC)."]}}